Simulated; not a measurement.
{"formula": "YCrUO6", "space_group": "P-31c", "property": "band gap", "method": {"name": "HSE06, without phonons or spin–orbit coupling, but for the values that name the coupling", "program": "dft", "known_error": "In our tests on 44 magnetic insulators of 3d metals, HSE06 missed the measured gap, mostly an edge of absorption, by 0.7 eV on average, and was usually too wide."}, "notes": ["Whether the gap is direct is judged in the zone of the magnetic cell, which is twice as large as the crystal's primitive cell and folds its bands.", "Excitations within a partly filled d shell can absorb light far below this gap.", "That is with the moments along c, and is only an estimate, since a magnet's band edges may be other states in the two methods.", "The remaining notes are on the crystal's structure and ground state.", "r²SCAN+U can choose the wrong magnetic order, or give one to a crystal that really has none."], "caution": "The crystal's structure or ground state is in some doubt; see the notes after the results.", "structure": {"cell": {"a": 5.319, "c": 9.685}, "sites": [["Y", "2b", 0, 0, 0], ["Cr", "2c", "1/3", "2/3", 0.25], ["U", "2d", "2/3", "1/3", 0.25], ["O", "12i", 0.0129, 0.3578, 0.138]], "relaxed_in": "r²SCAN+U (U = 1 eV on Cr and 1 eV on uranium)", "starting_structure": "a calculated one from the Alexandria database"}, "values": {"band_gap_eV": 3.26, "gap_type": "indirect, but nearly direct", "least_direct_gap_eV": 3.27, "band_gap_with_spin_orbit_eV": 3.09, "sizes_of_the_largest_moments_within_atomic_spheres_μB": {"Cr": 2.43}}, "ground_state": {"method": "r²SCAN+U", "program": "dft", "energy_above_hull_meV_per_atom": 50, "band_gap_eV": 1.78, "band_gap_with_spin_orbit_eV": 1.61, "magnetic_order": "antiferromagnetic", "kind_of_order_is_decided_in_this_method": false}, "notes_on_the_results": {"notes": ["The gap with spin–orbit coupling is HSE06's, less the 0.17 eV that the coupling takes from the gap in r²SCAN+U on this structure.", "The remaining notes are on the crystal's structure and ground state.", "The magnetic order is undecided, since the lowest states are too close to rank with confidence.", "The gap depends on the order: in r²SCAN+U and on the same k-points, another state, with a net moment of 3.0 μB per formula unit, has a gap that is 0.22 eV narrower.", "The ground state's band edges weren't searched for again with spin–orbit coupling, so its gap with that may be too wide."]}, "run_times": {"this_property": ["HSE06 single point with band energies (36 atoms, 16 k-points, bands at 4 k-points, spin-polarised): 20 min on 16 vCPUs (Intel Xeon)."]}}